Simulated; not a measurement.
{"material": "amorphous Ge₁₆Se₇₅Te₉", "nominal_atomic_percent": {"Ge": 16.0, "Se": 75.0, "Te": 9.0}, "how_its_cells_were_made": "A learned potential (a NEP) cooled 6 melts of about 100 atoms (starting temperature 1200 K) at 0.7 K/ps, under 0.3 GPa, and another, PET-MAD, annealed them. VASP, in r²SCAN+rVV10 without spin, then relaxed each glass's atoms and volume at 0 K. The melts were cooled under a load, which was chosen to bring six trial glasses near their measured densities. So fast a quench leaves more disorder than a real glass has, and the composition may really crystallise or unmix.", "cell": "Number 4 of 6. One cell's values scatter about the glass's.", "atoms_in_the_cell": {"Ge": 16, "Se": 75, "Te": 9}, "structure": {"method": "A learned potential's quench, last relaxed in r²SCAN+rVV10 by our DFT code.", "cubic_cell_side_angstrom": 14.69, "positions_angstrom": {"Ge": [[1.57, 10.85, 6.8], [0.27, 14.36, 12.66], [9.48, 6.0, 2.31], [13.2, 14.63, 0.97], [13.71, 10.85, 9.21], [14.24, 7.85, 11.14], [10.69, 3.67, 7.85], [7.06, 3.37, 7.09], [10.38, 4.78, 11.08], [3.2, 4.41, 2.56], [9.45, 9.72, 1.53], [2.89, 3.62, 13.93], [6.22, 5.41, 4.19], [2.6, 9.21, 3.78], [12.22, 7.86, 2.81], [0.95, 2.35, 4.65]], "Se": [[2.98, 1.53, 7.25], [1.92, 11.39, 4.49], [9.05, 9.55, 12.54], [11.84, 9.9, 1.63], [1.18, 11.37, 10.1], [7.18, 13.85, 5.26], [2.1, 4.43, 4.65], [2.68, 7.78, 5.69], [13.46, 12.57, 12.83], [9.18, 3.35, 6.06], [4.46, 9.45, 2.29], [4.49, 10.89, 12.5], [7.93, 4.37, 2.88], [11.04, 13.21, 3.38], [8.15, 3.27, 13.52], [1.12, 7.16, 9.44], [14.0, 2.96, 3.04], [12.49, 12.92, 9.16], [5.45, 3.47, 5.33], [8.68, 7.59, 0.72], [3.47, 1.56, 0.3], [13.45, 5.9, 12.25], [3.15, 14.36, 5.85], [6.78, 1.45, 13.0], [13.84, 5.54, 6.84], [6.1, 14.2, 1.1], [12.66, 3.59, 6.47], [11.18, 6.39, 12.62], [4.78, 2.77, 1.85], [1.51, 3.78, 11.99], [0.54, 5.02, 8.77], [6.47, 7.38, 5.46], [8.24, 10.34, 3.5], [14.1, 7.99, 4.24], [0.93, 9.18, 12.61], [4.62, 6.31, 2.68], [2.1, 7.45, 13.61], [14.08, 9.92, 7.05], [11.65, 13.7, 14.09], [11.23, 4.6, 1.51], [1.75, 12.74, 8.22], [4.67, 13.18, 2.61], [12.44, 1.19, 2.87], [7.44, 12.93, 10.58], [3.38, 9.36, 7.28], [4.91, 4.89, 13.61], [2.26, 0.55, 3.81], [11.68, 2.8, 11.13], [12.65, 6.38, 0.99], [8.07, 4.47, 11.49], [9.55, 0.5, 0.59], [1.59, 4.76, 0.88], [14.65, 12.84, 1.73], [7.91, 6.77, 7.22], [2.31, 1.96, 10.72], [6.24, 8.75, 10.12], [7.52, 10.94, 7.75], [6.44, 1.39, 8.26], [10.65, 5.76, 8.93], [7.99, 14.61, 7.27], [2.41, 13.74, 13.54], [0.65, 1.93, 7.02], [13.99, 13.83, 5.56], [3.69, 11.44, 1.34], [14.48, 1.38, 14.26], [0.42, 0.61, 10.47], [9.95, 10.94, 5.05], [10.41, 1.87, 9.39], [4.06, 9.71, 10.52], [6.67, 5.24, 8.51], [8.69, 11.3, 14.6], [0.96, 8.12, 2.44], [9.26, 9.55, 6.85], [10.44, 7.14, 4.17], [12.44, 9.29, 10.5]], "Te": [[6.68, 8.08, 12.51], [4.27, 13.33, 11.85], [8.51, 14.25, 12.72], [9.36, 11.33, 10.73], [4.04, 6.66, 11.98], [8.45, 13.3, 1.86], [11.78, 13.28, 6.75], [13.26, 12.08, 3.73], [5.92, 11.65, 5.96]]}}, "density": {"method": "The volume that VASP's r²SCAN+rVV10 gave after the learned potential's quench.", "known_error": "It was about 4% under the measured density in 32 chalcogenide glasses and films.", "g_per_cm3": 4.31}, "thermal_conductivity": {"method": "Calculated by the harmonic theory of Allen and Feldman, in r²SCAN+rVV10 without spin, by our plane-wave PAW DFT code. That relaxed the cell's atoms again at its volume, to 0.003 eV/Å, and found its force constants by perturbation theory, at 300 eV and Γ. They were interpolated to 4×4×4 wavevectors, with the long-ranged forces of the Born charges. A mode's diffusivity sums its couplings to the others by the heat flux, and we gave that sum's delta function a Gaussian's standard deviation of 0.36 meV, which is four spacings of the lower half of the modes. The modes have Bose–Einstein statistics, and the structure is frozen at every temperature. Anharmonicity, the long free paths of sound waves, any electrons' heat and a film's interfaces are left out.", "known_error": "It usually reads low, and it failed its check on changes. For about 35 chalcogenide glasses and films at room temperature, it gave a median of about 0.75 of the measured value, and 0.6 to 1.15 for eight in ten. Most bulk selenides read about 0.7, as did Ge₂Sb₂Te₅, the best-measured film, while one laboratory's films and two Te-rich glasses mostly read high. It followed the changes among bulk Ge–Ga–Se glasses, but among like tellurides it did worse than assuming none. Other temperatures are unchecked, and many such glasses soften or crystallise below 600 K.", "at_300_k_w_per_m_k": 0.12, "along_x_y_and_z_at_300_k_w_per_m_k": [0.126, 0.115, 0.118], "by_temperature_w_per_m_k": {"100 K": 0.11, "150 K": 0.115, "200 K": 0.118, "250 K": 0.119, "300 K": 0.12, "400 K": 0.12, "500 K": 0.121, "600 K": 0.121}}, "dielectric_response": {"method": "Perturbation theory in r²SCAN+rVV10 by our DFT code, on one shifted k-point, with the ions' part from the harmonic modes at Γ. One soft mode can dominate that part in a cell.", "known_error": "These weren't checked against measurements, and defect levels in a quenched cell's gap can inflate them. In 99 chalcogenide cells the electronic constant was a median 6% above that of a method in VASP, and the static one 9%. In this cell, the program warned that the k-points may be too few for this response.", "electronic_dielectric_constant": 7.19, "static_dielectric_constant": 10.7, "mean_born_charges_e": {"Ge": 2.37, "Se": -0.64, "Te": 1.09}}, "run_times": ["r²SCAN+rVV10 relaxation, perturbation theory with a field and Allen–Feldman sums in our DFT code (100 atoms): 1,232 s on 16 vCPUs (AMD EPYC)."]}